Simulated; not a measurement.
{"formula": "SrTiF5", "space_group": "P2_1/c", "property": "effective masses", "method": {"name": "r²SCAN+U without spin–orbit coupling or phonons, as the bare bands' conductivity masses, averaged over each edge's carriers at 300 K", "program": "The DFT code and BoltzTraP2 26.3.1"}, "notes": ["A carrier's mass is the harmonic mean over directions.", "The distance to the next band is the least at one k-point, among the states within 0.1 eV of the edge.", "The moments are held in their order, which a real crystal may have lost at 300 K. Another order, even of nearly the same energy, can halve or double a heavy mass.", "Values are capped at 50 mₑ. A heavier mass is only rough, and the interpolation's noise can make it far too light.", "These masses can depend strongly on the U, and with the same U two codes differed by a quarter in one of our tests. Real carriers in such a crystal may hop as small polarons, which are left out.", "Coordinates of k are in the reciprocal axes of the conventional cell.", "The remaining notes are on the crystal's structure and ground state.", "In our tests on five chlorides and bromides, the gap in r²SCAN with a U was up to 1.5 eV too narrow. We have tested no fluoride, whose gap may be several eV too narrow.", "r²SCAN+U can choose the wrong magnetic order, or give one to a crystal that really has none.", "A U can give moments to a compound with one d electron that really has none, as it does the metal SrVO₃, and VO₂, whose ions really pair."], "caution": "Some of these results are doubtful; see the notes after them.", "structure": {"cell": {"a": 7.174, "b": 7.25, "c": 14.806, "beta": 94.35}, "sites": [["Sr", "4e", 0, 0.1502, 0.1325], ["Sr", "4e", 0.3049, 0.1588, 0.4139], ["Ti", "4e", 0.193, 0.6774, 0.1262], ["Ti", "4e", 0.4951, 0.6212, 0.3365], ["F", "4e", 0.0028, 0.5145, 0.8955], ["F", "4e", 0.0376, 0.7011, 0.7102], ["F", "4e", 0.0353, 0.6727, 0.5371], ["F", "4e", 0.3003, -0.0004, 0.9054], ["F", "4e", 0.3018, 0.146, 0.2417], ["F", "4e", 0.3113, 0.1994, 0.0684], ["F", "4e", 0.317, 0.537, 0.2299], ["F", "4e", 0.3415, 0.6683, 0.8523], ["F", "4e", 0.3517, 0.5813, 0.0392], ["F", "4e", 0.4077, 0.6449, 0.6505]], "relaxed_in": "r²SCAN+U (U = 1.4 eV on Ti)", "starting_structure": "a calculated one from the Materials Project"}, "values": {"electron_mass_mₑ": "over 50", "electron_masses_by_direction_mₑ": {"along c": "over 50", "normal to the bc plane": "over 50", "along b": "over 50"}, "electron_density_of_states_mass_mₑ": 29, "effective_density_of_conduction_states_at_300_K_per_cm3": 4e+21, "conduction_bottom_at": "zone-boundary point k = (0, 0.5, 0)", "distance_to_the_next_conduction_band_of_its_spin_eV": 0.0, "hole_mass_mₑ": "over 50", "hole_masses_by_direction_mₑ": {"at 28° from [101]": "over 50", "at 10° from [10−1]": "over 50", "along b": "over 50"}, "hole_density_of_states_mass_mₑ": 29, "effective_density_of_valence_states_at_300_K_per_cm3": 4e+21, "valence_top_at": "zone-boundary point k = (0.5, 0, 0)", "distance_to_the_next_valence_band_of_its_spin_eV": 0.0}, "ground_state": {"method": "r²SCAN+U", "program": "dft", "energy_above_hull_meV_per_atom": 6, "magnetic_order": "antiferromagnetic", "kind_of_order_is_decided_in_this_method": false}, "notes_on_the_results": {"notes": ["The conduction band comes within 0.02 eV of its bottom at the zone-boundary point k = (0.5, 0.5, 0) too.", "Electrons, whose edge lies at the zone-boundary point k = (0, 0.5, 0): 230 mₑ along c, 1300 normal to the bc plane and 2400 along b, with a harmonic mean of 540. Their band comes within 0.02 eV of that edge at the zone-boundary point k = (0.5, 0.5, 0), where the gap counts as direct. Their density-of-states mass, with all bands and valleys, is 29.4 mₑ. At the edge's own wavevector, the next band of its spin lies 0.01 eV higher. Among the states within 0.1 eV of the edge, that vertical distance falls to zero.", "The valence band comes within 0.02 eV of its top at the zone-boundary point k = (0.5, 0.5, 0) too.", "Holes, whose edge lies at the zone-boundary point k = (0.5, 0, 0): 300 mₑ at 28° from [101], 2200 at 10° from [10−1] and 6200 along b, with a harmonic mean of 760. Their band comes within 0.02 eV of that edge at the zone-boundary point k = (0.5, 0.5, 0), where the gap counts as direct. Their density-of-states mass, with all bands and valleys, is 29.2 mₑ. At the edge's own wavevector, the next band of its spin lies 0.01 eV lower. Among the states within 0.1 eV of the edge, that vertical distance falls to zero.", "The interpolation failed our checks on a uniform k-mesh of 72 points, so these masses are from one of 192, with any finer points near the band edges.", "The remaining notes are on the crystal's structure and ground state.", "The magnetic order is undecided, since the lowest states are too close to rank with confidence.", "The gap depends on the order: in r²SCAN+U and on the same k-points, another state, with a net moment of 0.5 μB per formula unit, has a gap that is 0.10 eV narrower."], "on_the_method": {"known_error": "We have no test on magnets or on bands as narrow as its electrons' and holes', whose masses depend strongly on the functional and the U, and whose real carriers often hop as small polarons."}}, "run_times": {"this_property": ["r²SCAN+U single point with band energies, 10 runs (56 atoms, 48 k-points, spin-polarised): from 85 s (bands at 40 k-points) to 18 min (bands at 320 k-points) on 16 vCPUs, summing to 72 min.", "BoltzTraP2, band interpolation and Boltzmann transport, 2 runs (56 atoms, 24 bands): 3 s (26 irreducible k-points) and 5 s (64 irreducible k-points) on 4 vCPUs (AMD EPYC).", "Together these used 19 vCPU-hours."]}}